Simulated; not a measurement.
{"step": "SiCl2N(CH3)2* → N(CH3)2* + SiCl2*", "face": "ScSi(010)", "about": "Part of a network of reactions for the thermal atomic layer deposition of ScSi on itself. The slab was cut from the crystal at rev-vdW-DF2's lattice (a = 3.975, b = 9.870, c = 3.658 Å), and is 7.6 Å thick, with its lowest 50% of atoms held and Sc and Si outermost. In rev-vdW-DF2 it had the lowest surface energy of 26 endings of 9 low-index faces that aren't polar, each in its smallest cell, at chemical potentials midway between those of the film's equilibria with its two neighbouring solids. In rev-vdW-DF2's tests of this slab with Cl, CO and an adatom, a finer k-mesh than the energies' moved an energy of adsorption by up to 0.01 eV (0.6%), a wider cell (where the site was the same) by 0.007 eV (0.3%), and more held layers by 0.02 eV (1.1%), where the percentages are of those energies' mean size. Its low work function can bring the program's warning of density in the vacuum, but 7.5 Å more vacuum moved the energies of HN(CH₃)₂, CH₃ and Br by at most 0.001 eV (0.1% of their binding).", "method": "Plane-wave PAW DFT in our DFT code. rev-vdW-DF2 made the structures and vibrations, from starts that learned potentials proposed, and r²SCAN+rVV10, optB88-vdW and RPBE are single points on those structures. optB88-vdW is close kin to rev-vdW-DF2, so their agreement shows little, and RPBE has no dispersion, so it binds large fragments too weakly. A star marks what is adsorbed. Each fragment is alone in its cell on a clean face, where a film that grows is crowded and rough. Energies are electronic, with no zero-point energy unless they say so. The slab is Sc32Si32, with its lowest 32 atoms held, in a cell of 1.16 nm² by 27.5 Å, with a dipole correction. Its k-mesh is 2×2 shifted for structures and 3×3 for energies, which are extrapolated from a Gaussian smearing of 0.2 eV. Each energy had a search for lower electronic states. rev-vdW-DF2's also tested for a magnet, and the other methods have spin only where it found one. Wavenumbers are with the slab held still, so by the reduced mass the stretch of a bond to one of its atoms is too low, by up to about half where that atom is much the lighter. Reactants and products are each at their lowest found, and apart, from runs that aren't among those timed here. Atoms count as bonded within 1.22 times the sum of their covalent radii plus 0.1 Å, and hollows of different stacking aren't told apart.", "search": "The learned potential PET-MAD began 36 scans and 80 guesses with the bonds half made, and refined the lowest. Another learned potential climbed from 32 copies of the lowest tops. DFT tried 4 of the lowest paths, and a lower one may exist. Moves between sites and conformers are taken to be faster than the step. One calculator jumped between all these structures, which is the likely cause of any warning on its trajectory's energy.", "known_errors": ["Against 15 barriers of small molecules on Ru, Rh, Ir and NiAl, derived from measurements (three are those of functionals that match molecular beams, one of them RPBE), the mean absolute error was 0.41 eV (46% of the mean size) in rev-vdW-DF2, 0.50 (55%) in r²SCAN+rVV10, 0.35 (39%) in optB88-vdW and 0.16 (18%) in RPBE. On average rev-vdW-DF2 put the 7 from the gas 0.56 eV (77%) too low, the 5 splittings on the surface 0.29 eV (31%) too low and the 3 recombinations 0.28 eV (22%) too high. In rev-vdW-DF2, 29 differences between them of over 0.2 eV (0.87 on average) were 58% off, and 86% had the right sign. So rev-vdW-DF2 missed our pass mark (0.2 eV and 25%, with differences under 50% off and 85% right in sign). RPBE met it. Trends between faces are barely tested. No measured case had a halogen, a precursor or a large ligand, or was on Mo or a silicide.", "A random 162 steps were searched again on PET-MAD alone, about three times as hard and from another seed. In rev-vdW-DF2 its top was over 0.1 eV lower (about 14% of a typical barrier) in 24, and that much higher in 11. Only 10 of the lower ones were converged saddles that lead to the products, and those were at most 0.5 eV lower.", "As a test of the program alone, VASP made r²SCAN+rVV10 single points on the same structures for 1099 steps of smaller fragments without spin. Its barriers differed from our DFT code's by a mean 0.004 eV (0.6% of their mean size), and by at most 0.03."], "outcome": "The top is a saddle that was converged on DFT's forces, with a negative curvature along its mode. DFT relaxations from its two sides gave the structures before and after it. Those could stop at 0.05 eV/Å, so either may be a shelf and no true minimum.", "top_above_the_reactants_eV": {"r²SCAN+rVV10": 0.98, "optB88-vdW": 0.87, "RPBE": 0.86}, "reaction_energy_eV": {"rev-vdW-DF2": -0.18, "r²SCAN+rVV10": -0.09, "optB88-vdW": -0.21, "RPBE": -0.23, "range": "0.14 eV, 79% of their mean size (0.12 eV without RPBE)", "signs": "agree"}, "rates": {"about": "By transition-state theory, at kT/h over the highest in free energy of the top and the two sides, with no tunnelling, diffusion or count of equivalent paths. Where two fragments meet, a constant is per site, and is to be multiplied by both coverages. The adsorbate's atoms vibrate harmonically on a rigid slab, with imaginary modes and those under 50 cm⁻¹ raised to that, which understates the entropy of what is loosely bound.", "°C": [200, 300, 400], "forward": {"rev-vdW-DF2_zero_point_change_to_the_top_eV": -0.07, "rev-vdW-DF2_prefactor_over_the_top_at_300_°C_per_s": "8.7e+12", "log10_rate_constant_per_s": {"rev-vdW-DF2": [4.3, 5.8, 6.9], "r²SCAN+rVV10": [3.2, 4.9, 6.2], "optB88-vdW": [4.4, 5.9, 7.0], "RPBE": [4.5, 6.0, 7.1], "range": [1.3, 1.1, 0.9], "range_without_RPBE": [1.2, 1.0, 0.8]}}, "backward": {"rev-vdW-DF2_zero_point_change_to_the_top_eV": 0.0, "rev-vdW-DF2_prefactor_over_the_top_at_300_°C_per_s": "2.7e+12", "log10_rate_constant_per_s": {"rev-vdW-DF2": [1.1, 3.1, 4.5], "r²SCAN+rVV10": [1.1, 3.0, 4.4], "optB88-vdW": [0.9, 2.9, 4.3], "RPBE": [0.9, 2.9, 4.3], "range": [0.2, 0.2, 0.2], "range_without_RPBE": [0.2, 0.2, 0.2]}}}, "in_rev-vdW-DF2": {"apart": {"SiCl2N(CH3)2*": "N to 1 Sc; Si to 2 Sc and 1 Si; Cl to 2 Sc", "N(CH3)2*": "N to 2 Sc", "SiCl2*": "Cl to 2 Sc (×2); Si to 4 Sc and 1 Si"}, "along_the_path": {"before": {"eV_against_the_top_on_the_structures_mesh": -0.68, "parting_N5–Si10_Å": 1.87, "bonded": "N to 1 Sc; Si to 2 Sc; Cl to 2 Sc"}, "top": {"eV_against_the_top_on_the_structures_mesh": 0.0, "parting_N5–Si10_Å": 2.75, "bonded": "N to 1 Sc; Si to 2 Sc and 1 Si; Cl to 1 Sc"}, "after": {"eV_against_the_top_on_the_structures_mesh": -0.75, "parting_N5–Si10_Å": 4.83, "bonded": "N to 2 Sc; Si to 2 Sc and 1 Si; Cl to 2 Sc"}}, "at_the_top": {"bonds_to_the_slab_Å": {"N5–Sc(s)": [2.08], "Si10–Sc(s)": [2.7, 3.01], "Si10–Si(s)": [2.85], "Cl12–Sc(s)": [2.62]}, "own_bonds_Å": {"C1–N5": 1.46, "N5–C6": 1.45, "Si10–Cl11": 2.15, "Si10–Cl12": 2.37}, "bader_charge_e": -1.35, "bader_charges_e": {"C1": 0.32, "N5": -1.11, "C6": 0.3, "Si10": 0.68, "Cl11": -0.74, "Cl12": -0.73}, "work_function_eV": {"clean": 2.93, "with_it": 3.91}, "d_band_centre_of_the_bonded_atoms_when_clean_eV": 1.38, "largest_move_of_a_slab_atom_Å": 0.19, "wavenumbers_cm-1": "99i 38 59 68 96 116 124 135 159 181 189 212 237 256 264 336 416 488 918 1031 1045 1090 1124 1208 1351 1387 1416 1423 1436 1444 2673 2822 2878 2895 2922 2997", "structure_Å": "C1 0.00 0.00 3.05; H2 -0.42 -0.94 2.66; H3 -0.40 0.16 4.07; H4 1.10 -0.13 3.14; N5 -0.31 1.11 2.17; C6 0.32 2.32 2.66; H7 -0.10 3.22 2.16; H8 1.43 2.28 2.49; H9 0.18 2.47 3.75; Si10 -3.01 1.64 2.08; Cl11 -2.74 2.06 4.18; Cl12 -3.26 -0.68 2.46; Sc(s) -0.84 0.76 0.18; Si(s) -3.53 0.71 -0.56; Sc(s) -3.76 3.32 0.11; Sc(s) -3.32 -1.90 0.13"}}, "notes": ["Past the top further bonds part, to give N(CH3)2* + SiCl* + Cl*, so the path doesn't end at the equation's products, and any backward rate follows only from detailed balance."], "run_times": ["a search for a fragment's poses with the learned potential PET-MAD (76 atoms): 853 s on 16 vCPUs (Intel Xeon).", "a search for a step's saddles with the learned potential PET-MAD (76 atoms): 2,101 s on 16 vCPUs (Intel Xeon).", "rev-vdW-DF2 search for a saddle and its ends in our DFT code, with the learned potential PET-MAD choosing the steps, 2 runs (76 atoms): 445 to 4,338 s each on 16 vCPUs (AMD EPYC).", "rev-vdW-DF2 relaxation of a slab in our DFT code (64 atoms): 66 s on 16 vCPUs (Intel Xeon).", "rev-vdW-DF2 single point on a slab in our DFT code, with a search for lower electronic states, 3 runs (64 to 76 atoms): 44 to 478 s each on 16 vCPUs (Intel Xeon).", "r²SCAN+rVV10 single point on a slab in our DFT code, with a search for lower electronic states, 2 runs (64 to 76 atoms): 167 to 309 s each on 16 vCPUs (AMD EPYC, Intel Xeon).", "optB88-vdW single point on a slab in our DFT code, with a search for lower electronic states, 2 runs (64 to 76 atoms): 57 s each on 16 vCPUs (AMD EPYC, Intel Xeon).", "RPBE single point on a slab in our DFT code, with a search for lower electronic states, 2 runs (64 to 76 atoms): 37 to 38 s each on 16 vCPUs (AMD EPYC).", "searches for saddles and their ends with a learned potential, and not DFT (76 atoms): 29 s on one shared H100.", "rev-vdW-DF2 force constants of an adsorbate by finite differences in our DFT code, 2 runs (76 atoms): 520 to 636 s each on 16 vCPUs (AMD EPYC)."]}